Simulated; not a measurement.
{"formula": "Cs3LiPa3Se8", "space_group": "R-3m", "property": "relaxed structure and formation energy", "method": {"name": "r²SCAN+rVV10", "program": "dft", "known_error": "On compounds of Pa to Cm in our tests, with or without rVV10, it missed over 50 measured formation enthalpies by 0.07 to 0.08 eV per atom and 147 volumes by 2.2% on average. Its competing phases and elements may have used any of our builds. Put on one zero, their energies agreed within 0.13 meV per atom in nine of ten, but about one magnetic run in fifty ended in another state."}, "notes": ["A learned potential took the relaxation's first steps, and DFT finished it. No distortion of lower symmetry was looked for, except any that an order of spins or orbitals brings, so the crystal may be unstable against one.", "The values with spin–orbit coupling rest on a further run, with no atom moved and the spins started along c. All the others leave it out. With Pa to Cm we haven't tested the coupling's effect on the formation energy against measurement, and it can differ much between functionals and between programs.", "The hull is built from a list of measured and predicted phases of these elements, in the same method. Most of those were relaxed by a learned potential and then loosely by DFT, which in a few left the potential's cell as it was.", "In our tests the cohesive energies of Th to Cm missed by up to 1 eV per atom.", "A label such as Se1 counts that element's sites, in the structure's order.", "The formation energy is relative to bcc Cs, bcc Li, tetragonal Pa and trigonal Se.", "Our list of phases has no other structure of this formula, so none was compared.", "Few compounds of Pa have been made, so a missing competing phase is likelier than usual.", "A partly filled 5f shell has several states in r²SCAN, and a calculation can end in one that is up to 0.1 eV per atom above the lowest, with another gap and another ranking of the magnetic orders.", "The moments on protactinium are the spins alone, without the orbital moment, which opposes the spin and is usually as large or larger. The real moments on protactinium, and their order, may be quite different, or they may vanish.", "Protactinium has no stable isotope, so this crystal is radioactive.", "With spin–orbit coupling a gap in r²SCAN+rVV10 is usually too narrow, so it needn't be nearer the real one than the gap without.", "r²SCAN+rVV10 can choose the wrong magnetic order, or give one to a crystal that really has none."], "caution": "Some of these results are doubtful; see the notes after them.", "structure": {"cell": {"a": 8.453, "c": 25.089}, "sites": [["Cs", "9d", 0.5, 0, 0.5], ["Li", "3a", 0, 0, 0], ["Pa", "9e", 0.5, 0, 0], ["Se", "6c", 0, 0, 0.2694], ["Se", "18h", 0.1614, 0.8386, 0.6058]], "relaxed_in": "r²SCAN+rVV10", "before_relaxation": {"source": "a calculated one from the Alexandria database", "space_group": "R-3m", "cell": {"a": 8.446, "c": 25.484}, "sites": [["Cs", "9d", 0.5, 0, 0.5], ["Li", "3a", 0, 0, 0], ["Pa", "9e", 0.5, 0, 0], ["Se", "6c", 0, 0, 0.2704], ["Se", "18h", 0.1611, 0.8389, 0.6065]]}}, "values": {"formation_energy_eV_per_atom": -1.589, "energy_above_hull_meV_per_atom": 70, "cohesive_energy_eV_per_atom": 4.67, "band_gap_eV": 0.57, "gap_is_direct": true, "least_direct_gap_eV": 0.57, "density_g_per_cm3": 5.55, "volume_Å3_per_atom": 34.5, "magnetic_order": "ferromagnetic", "kind_of_order_is_decided_in_this_method": false, "net_moment_μB_per_formula_unit": 3.0, "formation_energy_with_spin_orbit_eV_per_atom": -1.589, "band_gap_with_spin_orbit_eV": 0.39, "dimensions_of_bonding": 3, "is_polar": false, "nearest_neighbours_Å": {"Pa–Se": 2.85, "Li–Se": 2.94, "Cs–Se": 3.55}, "neighbours": {"Cs": "6 Se (2 at 3.55 and 4 at 3.63 Å)", "Li": "6 Se at 2.94 Å [LiSe₆ octahedron, angles 84 to 96°]", "Pa": "6 Se (4 at 2.85 and 2 at 2.92 Å) [PaSe₆ octahedron, angles 86 to 94°]", "Se1": "3 Pa at 2.92 Å and 3 Cs at 3.55 Å", "Se2": "2 Pa at 2.85 Å, 1 Li at 2.94 Å and 2 Cs at 3.63 Å"}, "lowest_mixture_of_other_formulas": [{"formula": "Cs2Pa2Se5", "space_group": "Cmce", "share_of_atoms": 0.6, "formation_energy_eV_per_atom": -1.666, "structure_is_from": "Alexandria"}, {"formula": "CsLiPaSe3", "space_group": "Cmcm", "share_of_atoms": 0.4, "formation_energy_eV_per_atom": -1.65, "structure_is_from": "OQMD"}], "energy_above_that_mixture_meV_per_atom": 70}, "notes_on_the_results": {"notes": ["Through its 6 Se, Li shares edges with 6 Pa. Through its 6 Se, Pa shares edges with 2 Li and 4 Pa. That count leaves out Cs.", "The magnetic order is undecided, since the lowest states are too close to rank with confidence.", "The gap depends on the order: in r²SCAN+rVV10 and on the same k-points, another state, with opposed spins and no net moment, has a gap that is 0.08 eV wider.", "The band gap is direct, at Γ. Both edges of the gap belong to the majority spin. r²SCAN puts the filled 5f levels of protactinium too high and the empty ones too low, so the real gap may be much wider than r²SCAN's.", "Spin–orbit coupling changes the gap by at most a third, and on average narrows the direct gaps by under a third of the least one, so the bands are taken not to be inverted by it."]}, "run_times": {"relaxation_and_ground_state": ["The learned potential PET-MAD, first guess at the structure, which DFT may not use (15 atoms): 11 s on 4 vCPUs (Intel Xeon).", "r²SCAN+rVV10 single point, 5 runs (15 atoms): from 18 s (25 k-points, light settings) to 56 s (32 k-points, spin-polarised, light settings) on 4 vCPUs (Intel Xeon), summing to 3.6 min.", "r²SCAN+rVV10 single point, 3 runs (spin-polarised): from 18 s (30 atoms, 16 k-points, light settings) to 52 s (15 atoms, 128 k-points) on 16 vCPUs (Intel Xeon), summing to 1.8 min.", "r²SCAN+rVV10 relaxation, 6 runs (spin-polarised): from 29 s (15 atoms, 98 k-points, 2 steps) to 2.2 min (15 atoms, 98 k-points, 6 steps) on 16 vCPUs (Intel Xeon), summing to 5.9 min.", "r²SCAN+rVV10 single point (15 atoms, 25 k-points, spin-polarised, light settings): 62 s on 16 vCPUs (Intel Xeon).", "r²SCAN+rVV10 relaxation (15 atoms, 108 k-points, spin-polarised, 4 steps): 20 min on 32 vCPUs (Intel Xeon).", "r²SCAN+rVV10 single point with band energies, 3 runs (15 atoms, spin-polarised): from 16 s (25 k-points, bands at 14 k-points) to 50 s (98 k-points, bands at 49 k-points) on 16 vCPUs, summing to 95 s.", "r²SCAN+rVV10+SOC single point with band energies, 2 runs (15 atoms, 25 k-points): 58 s (bands at 14 k-points) and 61 s (with a search for the band edges over many further k-points) on 16 vCPUs (Intel Xeon).", "Together these used 14 vCPU-hours."]}}